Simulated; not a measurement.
{"formula": "Hf6C5N", "space_group": "C2/m", "property": "relaxed structure and formation energy", "method": {"name": "r²SCAN", "program": "dft", "known_error": "On alloys and other crystals with few anions or none in our tests, it missed measured formation enthalpies by 0.05 eV per atom and volumes by 1.5% on average. Its competing phases and elements may have used any of our builds. Put on one zero, their energies agreed within 0.13 meV per atom in nine of ten, but about one magnetic run in fifty ended in another state."}, "notes": ["A learned potential took the relaxation's first steps, and DFT finished it. No distortion of lower symmetry was looked for, except any that an order of spins or orbitals brings, so the crystal may be unstable against one.", "The values with spin–orbit coupling rest on a further run, with no atom moved. All the others leave it out.", "The hull is built from a list of measured and predicted phases of these elements, in the same method. Most of those were relaxed by a learned potential and then loosely by DFT, which in a few left the potential's cell as it was.", "In our tests the cohesive energies of 22 transition metals missed by 0.4 eV per atom on average, and a compound carries its elements' errors in proportion.", "The states at the Fermi level are averaged over about 0.1 eV.", "A label such as Hf1 counts that element's sites, in the structure's order.", "The formation energy is relative to hcp Hf, graphite and N₂ molecules.", "Our list of phases has no other structure of this formula, so none was compared."], "values": {"formation_energy_eV_per_atom": -1.268, "energy_above_hull_meV_per_atom": 0, "cohesive_energy_eV_per_atom": 8.02, "band_gap_eV": 0.0, "states_at_fermi_level_per_eV_per_atom": 0.13, "unenhanced_sommerfeld_coefficient_mJ_per_K2_per_mol_of_atoms": 0.32, "density_g_per_cm3": 12.83, "volume_Å3_per_atom": 12.35, "magnetic_order": "none", "formation_energy_with_spin_orbit_eV_per_atom": -1.267, "band_gap_with_spin_orbit_eV": 0.0, "states_at_fermi_level_with_spin_orbit_per_eV_per_atom": 0.14, "dimensions_of_bonding": 3, "is_polar": false, "nearest_neighbours_Å": {"Hf–C": 2.3, "Hf–N": 2.32}, "neighbours": {"Hf1": "5 C (1 at 2.30, 2 at 2.31 and 2 at 2.32 Å), 1 N at 2.32 Å and 12 Hf (5 at 3.26, 2 at 3.27 and 5 at 3.28 Å) [HfC₅N octahedron]", "Hf2": "5 C at 2.31 Å, 1 N at 2.32 Å and 12 Hf (6 at 3.26, 2 at 3.27 and 4 at 3.28 Å) [HfC₅N octahedron]", "C1": "6 Hf (2 at 2.30 and 4 at 2.31 Å)", "C2": "6 Hf at 2.31 Å", "C3": "6 Hf (4 at 2.31 and 2 at 2.32 Å)", "N": "6 Hf at 2.32 Å"}, "lowest_mixture_of_other_formulas": [{"formula": "Hf5C4N", "space_group": "Immm", "share_of_atoms": 0.833, "formation_energy_eV_per_atom": -1.302, "structure_is_from": "Alexandria"}, {"formula": "HfC", "space_group": "Fm-3m", "share_of_atoms": 0.167, "formation_energy_eV_per_atom": -1.086, "structure_is_from": "the Materials Project"}], "energy_above_that_mixture_meV_per_atom": -2}, "structure": {"cell": {"a": 5.662, "b": 9.808, "c": 5.662, "beta": 109.45}, "sites": [["Hf", "4i", 0.2496, 0, 0.7515], ["Hf", "8j", 0.2494, 0.1671, 0.2495], ["C", "2a", 0, 0, 0], ["C", "4g", 0, 0.3333, 0], ["C", "4h", 0, 0.1671, 0.5], ["N", "2d", 0, 0.5, 0.5]], "relaxed_in": "r²SCAN", "before_relaxation": {"source": "a calculated one from the Alexandria database", "space_group": "C2/m", "cell": {"a": 5.677, "b": 9.826, "c": 5.673, "beta": 109.47}, "sites": [["Hf", "4i", 0.2498, 0, 0.7513], ["Hf", "8j", 0.2495, 0.167, 0.2495], ["C", "2a", 0, 0, 0], ["C", "4g", 0, 0.3333, 0], ["C", "4h", 0, 0.167, 0.5], ["N", "2d", 0, 0.5, 0.5]]}}, "notes_on_the_results": {"notes": ["Through its 5 C and 1 N, each Hf shares edges with 12 Hf, and corners with 6 Hf (Hf–C/N–Hf 180°).", "The relaxed crystal is itself among the listed phases, one from Alexandria.", "No lower state came from starting with parallel spins."]}, "run_times": {"relaxation_and_ground_state": ["The learned potential PET-MAD, first guess at the structure, which DFT may not use (12 atoms): 12 s on 4 vCPUs (Intel Xeon).", "r²SCAN single point, 2 runs (12 atoms): 14 s (4×4×4 k-mesh, spin-polarised) and 19 s (240 k-points, light settings) on 4 vCPUs (AMD EPYC).", "r²SCAN single point, 3 runs (12 atoms): from 15 s (240 k-points, spin-polarised, light settings) to 20 s (576 k-points) on 16 vCPUs (AMD EPYC), summing to 53 s.", "r²SCAN relaxation, 2 runs (12 atoms): 15 s (294 k-points, 5 steps) and 26 s (576 k-points, 4 steps) on 16 vCPUs (AMD EPYC).", "r²SCAN single point with band energies (12 atoms, 288 k-points, bands at 452 k-points): 23 s on 16 vCPUs (AMD EPYC).", "r²SCAN single point with density of states (12 atoms, 5×5×5 k-mesh, 10×10×10 k-mesh for the density of states): 15 s on 16 vCPUs (AMD EPYC).", "r²SCAN+SOC single point with density of states (12 atoms, 5×5×5 k-mesh, 10×10×10 k-mesh for the density of states): 61 s on 16 vCPUs (AMD EPYC).", "Together these used 54 vCPU-minutes."]}}